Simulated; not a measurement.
{"formula": "Ge3Si13", "space_group": "P1", "property": "self-trapping of a carrier as a small polaron", "of": {"carrier": "hole"}, "method": {"name": "r²SCAN supercell at one k-point, searched from several distortions in PBEsol, with the carrier's self-interaction avoided by taking its energy from an orbital of the distorted, neutral cell and its forces from a run with a twentieth of it", "program": "VASP 6.6.1, with our DFT code for the permittivities", "known_error": "In 34 cases in oxides and halides, of which only three were free holes, it agreed with measurement on whether a carrier traps itself."}, "notes": ["The supercell has 64 atoms, and its images lie 10.3 Å apart. In that cell, at one mean-value k-point, away from Γ, VASP relaxed three starting distortions with PBEsol, in which none bound the hole, and then the likeliest of them with r²SCAN. In r²SCAN, at that k-point, the undistorted cell's highest filled orbital is 70% on Si and 30% on Ge, counting only what lies within spheres about the atoms.", "A starting distortion around a single atom was calculated for Ge, and for no other element.", "Only a few of the crystal's bonds and sites were distorted, so a trap elsewhere isn't ruled out."], "values": {"trapping_energy_eV": 0.0}, "structure": {"cell": {"a": 6.714, "b": 10.254, "c": 10.255, "alpha": 81.78, "beta": 70.9, "gamma": 83.74}, "sites": [["Ge", "1a", 0, 0, 0], ["Ge", "1a", 0.0008, 0.3736, 0.8759], ["Ge", "1a", 0.3724, 0.6059, 0.046], ["Ge", "1a", 0.5001, 0.8155, 0.062], ["Ge", "1a", 0.8728, 0.6735, 0.3581], ["Ge", "1a", 0.8739, 0.5506, 0.7305], ["Si", "1a", 0.0004, 0.2499, 0.2506], ["Si", "1a", -0.0003, 0.8787, 0.3754], ["Si", "1a", 0.0002, 0.755, 0.7478], ["Si", "1a", 0.0025, 0.498, 0.4966], ["Si", "1a", 0.3723, 0.8614, 0.2995], ["Si", "1a", 0.3725, 0.7369, 0.6708], ["Si", "1a", 0.3736, 0.1109, 0.5464], ["Si", "1a", 0.3746, 0.2329, 0.1717], ["Si", "1a", 0.3747, 0.4839, 0.4215], ["Si", "1a", 0.378, 0.9884, 0.9176], ["Si", "1a", 0.3794, 0.3597, 0.7941], ["Si", "1a", 0.4931, 0.6882, 0.4384], ["Si", "1a", 0.4962, 0.5636, 0.8082], ["Si", "1a", 0.499, 0.0631, 0.3134], ["Si", "1a", 0.5004, 0.1896, 0.9363], ["Si", "1a", 0.5008, 0.3127, 0.5613], ["Si", "1a", 0.5001, 0.4338, 0.1894], ["Si", "1a", 0.5002, 0.9393, 0.6854], ["Si", "1a", 0.8718, 0.1713, 0.857], ["Si", "1a", 0.8725, 0.0487, 0.2369], ["Si", "1a", 0.8722, 0.4203, 0.1126], ["Si", "1a", 0.8748, 0.2968, 0.4835], ["Si", "1a", 0.8739, 0.9249, 0.6084], ["Si", "1a", 0.8776, 0.7947, 0.982], ["Si", "1a", 0.9948, 0.6234, 0.1228], ["Si", "1a", 0.9994, 0.1264, 0.6239]], "relaxed_in": "r²SCAN", "starting_structure": "a calculated one from the Open Quantum Materials Database"}, "ground_state": {"method": "r²SCAN", "program": "our DFT code", "energy_above_hull_meV_per_atom": 5, "magnetic_order": "none"}, "notes_on_the_results": {"notes": ["No self-trapped hole was found. From the likeliest starting structure it spread too far to count as localised in both functionals, even when the forces that it exerts on the atoms were artificially increased. So the trapping energy is given as 0. A large polaron, wider than the cell, isn't ruled out.", "The remaining notes are on the crystal's structure and ground state.", "At its size, the gap in r²SCAN is typically 20 to 40% too narrow, by our tests, and can be under half the real one."]}, "run_times": {"this_property": ["Our DFT code, r²SCAN single point (32 atoms, 18 k-points): 2.0 min on 4 vCPUs (AMD EPYC 7R43).", "Our DFT code, r²SCAN DFPT Γ-point phonons, permittivity and Born charges with their ground state (32 atoms, 40 k-points, 105-point k-mesh for the density and further k-points of its own for the field's response): 8.2 min on 16 vCPUs (AMD EPYC)."]}}